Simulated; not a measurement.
{"formula": "Mn4As3", "space_group": "C2/m", "property": "plasma frequency and Fermi velocity", "method": {"name": "r²SCAN", "program": "The DFT code and BoltzTraP2 26.3.1", "known_error": "In our tests on 28 metals, its plasma frequencies missed the measured ones by 13% in the median and were mostly too high, most of all in the magnets Fe and FeSn, at 1.7 and 2.6 times the measured."}, "notes": ["BoltzTraP2 interpolated the bands from 713 irreducible k-points. The sums over the Fermi surface are at 300 K, without spin–orbit coupling. The plasma frequency is Drude's, unscreened. All electrons are taken to have one mean free path λ, which isn't calculated. Correlations that make electrons heavier are left out.", "These are the figures of the magnetic order that is given, and can change much with that order.", "The remaining notes are on the crystal's structure and ground state.", "A non-collinear magnetic order, of which none was calculated, may be lower.", "r²SCAN can give a metal moments that are too large, or that the real one lacks, and can choose the wrong order.", "r²SCAN's large moments on Mn made several metals' volumes over 5% too large in our tests."], "caution": "The crystal's structure or ground state is in some doubt; see the notes after the results.", "values": {"plasma_frequency_eV": 2.11, "rms_fermi_velocity_1e5_m_per_s": 3.25, "resistivity_times_mean_free_path_1e-16_ohm_m2": 39.3, "lowest_plasma_frequency_eV": 1.69, "highest_plasma_frequency_eV": 2.72, "resistivity_times_mean_free_path_along_best_axis_1e-16_ohm_m2": 25.3, "resistivity_times_mean_free_path_along_worst_axis_1e-16_ohm_m2": 59.2, "spin_polarisation_of_current_percent": 50}, "structure": {"cell": {"a": 13.607, "b": 3.723, "c": 9.645, "beta": 101.32}, "sites": [["Mn", "2a", 0, 0, 0], ["Mn", "2c", 0, 0, 0.5], ["Mn", "4i", 0.2218, 0, 0.1562], ["Mn", "4i", 0.3418, 0, 0.5523], ["Mn", "4i", 0.436, 0, 0.2724], ["As", "4i", 0.0677, 0, 0.2762], ["As", "4i", 0.1814, 0, 0.6511], ["As", "4i", 0.3648, 0, 0.0135]], "relaxed_in": "r²SCAN", "starting_structure": "a calculated one from the Materials Project"}, "ground_state": {"method": "r²SCAN", "program": "dft", "energy_above_hull_meV_per_atom": 23, "magnetic_order": "ferrimagnetic", "kind_of_order_is_decided_in_this_method": false}, "notes_on_the_results": {"notes": ["The plasma frequency is 2.72 eV along b, 1.76 at 10° from the normal to the ab plane and 1.69 at 10° from a, with a root mean square of 2.11.", "The resistivity times λ is 25.3 × 10⁻¹⁶ Ω m² along b, 50.2 at 25° from [101] and 59.2 at 5° from [10−1], with a harmonic mean of 39.3.", "The mean plasma frequency is 1.83 eV for the majority spin and 1.05 eV for the minority spin, which add in squares. In these sums the two spins have 0.17 and 0.10 states per eV and atom, with root-mean-square velocities of 3.56 and 2.65 × 10⁵ m/s. With one relaxation time, the current's spin polarisation is 50%, in favour of the majority spin.", "The remaining notes are on the crystal's structure and ground state.", "Learned potentials relaxed some other structures of this formula and put them higher, and DFT didn't calculate them, so one may still be lower.", "The magnetic order is undecided, since the lowest states are too close to rank with confidence.", "In its magnetic order, a distortion shifts atoms by up to 0.03 Å, which is averaged out in the structure that is given."]}, "run_times": {"this_property": ["r²SCAN single point with band energies, 6 runs (14 atoms, 400 k-points, spin-polarised): from 81 s (bands at 111 k-points) to 2.6 min (bands at 357 k-points) on 16 vCPUs (AMD EPYC), summing to 12 min.", "BoltzTraP2, band interpolation and Boltzmann transport, 3 runs (14 atoms, 14 bands): from 6 s (111 irreducible k-points) to 8 s (713 irreducible k-points) on 4 vCPUs (AMD EPYC), summing to 21 s.", "Together these used 3.3 vCPU-hours."]}}